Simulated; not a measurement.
{"formula": "Cu2CoSiS4", "space_group": "I-42m", "property": "Bader charges", "method": {"name": "r²SCAN, with Bader's analysis of the density", "program": "our DFT code", "known_error": "In our tests on over 100 crystals, our DFT code's and VASP's mean charges of an element differed by 0.01 e in the median, and by about 0.3 e at most, in perchlorates, where our DFT code's match a calculation with all the electrons."}, "notes": ["A Bader charge is not an oxidation state: in a salt it's usually smaller, and in an alloy it also counts how the atoms share the space.", "Our own script averages the atoms' charges, and gives any maximum of the density on a bond between two like atoms of a non-metal or metalloid to those atoms.", "The remaining notes are on the crystal's structure and ground state.", "r²SCAN can choose the wrong magnetic order, or give one to a crystal that really has none."], "caution": "The crystal's structure or ground state is in some doubt; see the notes after the results.", "structure": {"cell": {"a": 5.195, "c": 10.418}, "sites": [["Cu", "4d", 0, 0.5, 0.25], ["Co", "2a", 0, 0, 0], ["Si", "2b", 0, 0, 0.5], ["S", "8i", 0.2376, 0.2376, 0.3785]], "relaxed_in": "r²SCAN", "starting_structure": "a measured one from the Crystallography Open Database"}, "values": {"mean_charges_e": {"Cu": 0.55, "Co": 0.92, "Si": 2.6, "S": -1.15}, "mean_basin_volumes_Å3": {"Cu": 13.3, "Co": 13.0, "Si": 6.3, "S": 23.7}}, "ground_state": {"method": "r²SCAN", "program": "our DFT code", "energy_above_hull_meV_per_atom": 0, "magnetic_order": "antiferromagnetic"}, "notes_on_the_results": {"notes": ["The remaining notes are on the crystal's structure and ground state.", "Without a U, the gap in r²SCAN of a compound with moments on an open d shell can be several times too narrow."]}, "run_times": {"this_property": ["Our DFT code, r²SCAN single point with Bader charges (16 atoms, 144 k-points, spin-polarised): 35 s on 16 vCPUs (AMD EPYC)."]}}